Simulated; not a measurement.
{"material": "amorphous Ti₀.₇Al₀.₃O₁.₃₅N₀.₃₄ on GaN", "family": "amorphous insulators on GaN and silicon carbide", "design": {"channel": "GaN", "host": "Ti", "guest": "Al", "share": 0.3, "nitrogen": 0.2}, "what": "one cell of amorphous Ti₀.₇Al₀.₃O₁.₃₅N₀.₃₄", "formula": "Al12Ti29N14O55", "method": "Quenched from the melt with the learned potential PET-MAD, which also gave the vibrations, and relaxed with its cell in r²SCAN (our DFT code). The gap with vibrations is from one snapshot, so its difference from the gap at rest is noisy. A gap is at Γ. It passes over one filled level for every 20 anions, and up to as many empty ones that are spread over fewer than ten atoms. Our DFT code is version 0.2.0, and VASP is version 6.6.1, in our patched build r10. PET-MAD gives forces in two ways, as the gradient of its energy and by a quicker direct prediction, which needn't agree with it. This cell was quenched with the gradient, and the glasses in the method's own check against measurements with the direct forces. The optical permittivity is from r²SCAN in VASP.", "check_against_measurements": {"summary": "Barriers for holes were compared with 18 photoemission values from three groups, mostly of simple oxides on GaN. A change of insulator within one group's values was 0.63 eV off, against 1.03 eV for predicting no change, but among the metal oxides alone it was hardly better than predicting no change. Barriers for electrons failed the same check (1.6 eV off, no better than no change), and oxynitrides, the interface's own dipole and the other properties are unchecked.", "properties": {"barrier for holes": {"bar": "missed, with an error in a change of 0.63 eV, where 0.5 was allowed and predicting no change gives 1.03", "least_change_taken_as_resolved": "0.65 eV"}}, "failed": {"barrier for electrons": "an error in a change of 1.63 eV, against a bar of 0.50 and 1.60 for predicting no change"}}, "known_limit": "Against 12 measured cases on GaN and SiC, ten of this method's conduction edges were within about 0.8 eV, as often high as low. MgO's was about 3 eV too low, and that of an oxide of Al and Ti 1.5 eV too high. So a change in the barrier for electrons between insulators was no better than predicting none.", "caveats": ["By our own rule, a cell is partly crystallised if its cations' strongest Bragg peak is over half a perfect crystal's. Glassy ones have 0.15 to 0.4 of it, and some lie between.", "The hybrid's gaps of these glasses can miss those of real films by about 2 eV either way. Silica's is 9.9 eV against a measured 8.9 (Afanas'ev and Stesmans, 2000), and MgO's barriers on GaN are 2.3 eV for holes and 0.1 for electrons, against a measured 1.2 and 2.8 (Supardan and colleagues, 2019)."], "quench_ps": 14.1, "partly_crystallised": false, "density_g_cm3": 3.551, "optical_permittivity_zz": 5.28, "gap_ev": {"r2scan": 2.447, "hse06": 3.417, "dielectric_dependent_pbe0": 3.662, "dielectric_dependent_pbe0_with_vibrations": 3.517}, "cations": {"Al": {"anions_around": 4.583, "median_bond_angstrom": 1.823}, "Ti": {"anions_around": 5.448, "median_bond_angstrom": 1.951}}, "largest_force_left_ev_angstrom": 0.052, "structure_from_learned_potential": {"lattice_angstrom": [[10.943, 0.0, 0.0], [0.0, 10.943, 0.0], [0.0, 0.0, 10.943]], "sites_fractional": [["Ti", 0.8994, 0.985, 0.8462], ["O", 0.4958, 0.7683, 0.1128], ["O", 0.4657, 0.0587, 0.2779], ["Ti", 0.4363, 0.5353, 0.9776], ["Al", 0.7923, 0.2421, 0.2203], ["Ti", 0.1793, 0.8881, 0.7492], ["O", 0.3344, 0.2374, 0.7562], ["Ti", 0.2764, 0.8542, 0.495], ["Ti", 0.5094, 0.1461, 0.1302], ["O", 0.7101, 0.3939, 0.1869], ["Al", 0.4254, 0.4173, 0.5164], ["O", 0.0142, 0.3361, 0.0114], ["O", 0.309, 0.648, 0.0077], ["Al", 0.8821, 0.5375, 0.649], ["Ti", 0.3337, 0.6394, 0.3617], ["Al", 0.5491, 0.4145, 0.2455], ["O", 0.572, 0.9792, 0.0797], ["O", 0.3201, 0.9114, 0.1389], ["Ti", 0.2663, 0.3466, 0.2667], ["O", 0.4469, 0.2973, 0.2074], ["O", 0.9368, 0.5908, 0.7934], ["O", 0.8098, 0.5964, 0.2137], ["N", 0.6204, 0.4581, 0.3904], ["Ti", 0.3651, 0.8113, 0.0101], ["O", 0.4292, 0.1415, 0.979], ["O", 0.589, 0.816, 0.6258], ["Al", 0.0769, 0.0798, 0.5947], ["O", 0.1168, 0.2426, 0.5914], ["O", 0.3103, 0.0283, 0.4608], ["N", 0.2664, 0.9234, 0.9074], ["O", 0.715, 0.577, 0.6791], ["O", 0.2949, 0.4482, 0.6188], ["N", 0.4572, 0.2502, 0.5255], ["Ti", 0.8424, 0.2175, 0.7159], ["Ti", 0.3044, 0.1069, 0.8751], ["Ti", 0.1895, 0.3403, 0.9731], ["O", 0.888, 0.1679, 0.8776], ["O", 0.359, 0.4008, 0.9545], ["N", 0.2314, 0.6639, 0.4991], ["O", 0.4665, 0.0459, 0.7331], ["Ti", 0.9396, 0.0415, 0.2819], ["O", 0.9497, 0.6914, 0.5822], ["O", 0.1787, 0.6729, 0.7668], ["N", 0.9157, 0.0486, 0.6731], ["Ti", 0.9546, 0.4457, 0.8913], ["Ti", 0.0135, 0.3309, 0.4729], ["O", 0.2492, 0.188, 0.2783], ["O", 0.8175, 0.4758, 0.9819], ["Ti", 0.7649, 0.087, 0.516], ["O", 0.1726, 0.8761, 0.353], ["Al", 0.0646, 0.6206, 0.4883], ["O", 0.9136, 0.1574, 0.15], ["O", 0.893, 0.3413, 0.3232], ["Al", 0.043, 0.6878, 0.859], ["N", 0.9049, 0.8735, 0.2597], ["O", 0.5025, 0.8234, 0.8884], ["Ti", 0.6354, 0.8598, 0.996], ["N", 0.0035, 0.8443, 0.7957], ["O", 0.375, 0.4642, 0.3642], ["N", 0.415, 0.7958, 0.3796], ["O", 0.0993, 0.0168, 0.2003], ["N", 0.1792, 0.1712, 0.9766], ["O", 0.2307, 0.6492, 0.2394], ["Ti", 0.0638, 0.7895, 0.2571], ["N", 0.7091, 0.7054, 0.4106], ["O", 0.7968, 0.1227, 0.3452], ["O", 0.0651, 0.5717, 0.9741], ["O", 0.5561, 0.3648, 0.7415], ["O", 0.4929, 0.5571, 0.5796], ["Ti", 0.1465, 0.9407, 0.0513], ["Ti", 0.7084, 0.5478, 0.0745], ["Ti", 0.5744, 0.5246, 0.7533], ["Ti", 0.6549, 0.5793, 0.5069], ["N", 0.1073, 0.7803, 0.0831], ["O", 0.1756, 0.0555, 0.7327], ["Al", 0.1915, 0.048, 0.3374], ["Ti", 0.5017, 0.213, 0.6836], ["O", 0.1314, 0.3859, 0.8174], ["Al", 0.9961, 0.1714, 0.0067], ["O", 0.5955, 0.0366, 0.4853], ["Al", 0.1721, 0.6049, 0.0926], ["O", 0.8772, 0.2377, 0.5446], ["O", 0.0159, 0.6542, 0.3398], ["O", 0.1377, 0.3745, 0.3721], ["Al", 0.2145, 0.3278, 0.6911], ["Ti", 0.7688, 0.7676, 0.253], ["O", 0.6616, 0.1858, 0.1402], ["Ti", 0.4725, 0.8835, 0.2381], ["O", 0.8192, 0.5033, 0.4978], ["N", 0.8048, 0.9212, 0.5083], ["O", 0.6881, 0.1695, 0.6718], ["O", 0.7513, 0.9223, 0.8893], ["O", 0.2073, 0.4337, 0.1295], ["O", 0.8772, 0.3844, 0.7436], ["O", 0.0488, 0.091, 0.4183], ["Ti", 0.302, 0.6261, 0.6721], ["O", 0.7238, 0.7357, 0.0767], ["O", 0.6426, 0.8805, 0.2853], ["O", 0.4189, 0.592, 0.7986], ["Ti", 0.4803, 0.8823, 0.7281], ["Ti", 0.7919, 0.4752, 0.3338], ["Al", 0.4544, 0.1065, 0.4344], ["N", 0.1064, 0.9007, 0.5762], ["O", 0.029, 0.4757, 0.5607], ["O", 0.6051, 0.5511, 0.9203], ["Ti", 0.9484, 0.8591, 0.6142], ["O", 0.5287, 0.5263, 0.1294], ["N", 0.3337, 0.8187, 0.6621], ["O", 0.0009, 0.0041, 0.9831], ["Ti", 0.6497, 0.8598, 0.4709]]}, "structure_after_r2scan": {"lattice_angstrom": [[10.804, -0.046, -0.004], [-0.046, 10.94, 0.071], [-0.004, 0.071, 11.03]], "sites_fractional": [["Ti", 0.8987, 0.9837, 0.8462], ["O", 0.4919, 0.7712, 0.1152], ["O", 0.4682, 0.0628, 0.2766], ["Ti", 0.4371, 0.5355, 0.975], ["Al", 0.7936, 0.245, 0.2198], ["Ti", 0.1813, 0.8856, 0.7491], ["O", 0.3336, 0.2372, 0.7559], ["Ti", 0.2798, 0.8531, 0.4948], ["Ti", 0.51, 0.1487, 0.1269], ["O", 0.714, 0.3953, 0.1874], ["Al", 0.4201, 0.4168, 0.5177], ["O", 0.0121, 0.3342, 0.0127], ["O", 0.3088, 0.6455, 0.0073], ["Al", 0.8838, 0.5333, 0.648], ["Ti", 0.3368, 0.6391, 0.364], ["Al", 0.5518, 0.4159, 0.2425], ["O", 0.5749, 0.9809, 0.081], ["O", 0.3207, 0.919, 0.1387], ["Ti", 0.267, 0.3465, 0.2671], ["O", 0.4475, 0.2993, 0.207], ["O", 0.9372, 0.5865, 0.7909], ["O", 0.811, 0.5997, 0.2095], ["N", 0.6237, 0.4639, 0.3845], ["Ti", 0.3583, 0.8119, 0.0135], ["O", 0.4309, 0.1403, 0.9757], ["O", 0.5927, 0.8129, 0.6243], ["Al", 0.0789, 0.0798, 0.5967], ["O", 0.1146, 0.2428, 0.5946], ["O", 0.3102, 0.0283, 0.4592], ["N", 0.2599, 0.923, 0.9106], ["O", 0.7175, 0.5742, 0.6767], ["O", 0.2925, 0.449, 0.6197], ["N", 0.4577, 0.2508, 0.5254], ["Ti", 0.8417, 0.2137, 0.716], ["Ti", 0.3022, 0.1062, 0.8752], ["Ti", 0.1884, 0.3397, 0.9754], ["O", 0.8857, 0.166, 0.878], ["O", 0.3606, 0.3985, 0.9548], ["N", 0.2334, 0.6657, 0.4989], ["O", 0.467, 0.0429, 0.7306], ["Ti", 0.9365, 0.0418, 0.286], ["O", 0.9499, 0.6911, 0.5829], ["O", 0.1785, 0.6743, 0.766], ["N", 0.9185, 0.0495, 0.6774], ["Ti", 0.9539, 0.4428, 0.89], ["Ti", 0.0118, 0.3329, 0.4736], ["O", 0.2485, 0.1879, 0.2778], ["O", 0.8174, 0.4754, 0.9813], ["Ti", 0.7621, 0.0903, 0.515], ["O", 0.1721, 0.8752, 0.355], ["Al", 0.0645, 0.6211, 0.4895], ["O", 0.914, 0.1578, 0.1526], ["O", 0.8957, 0.3422, 0.3245], ["Al", 0.0413, 0.6853, 0.8563], ["N", 0.9048, 0.8729, 0.2618], ["O", 0.4967, 0.8237, 0.8904], ["Ti", 0.6326, 0.8617, 0.9946], ["N", 0.0027, 0.8426, 0.7969], ["O", 0.3751, 0.4635, 0.3659], ["N", 0.4172, 0.7983, 0.3816], ["O", 0.0973, 0.0164, 0.2035], ["N", 0.1771, 0.1705, 0.9768], ["O", 0.2358, 0.6452, 0.2405], ["Ti", 0.0632, 0.7887, 0.26], ["N", 0.7138, 0.7077, 0.4106], ["O", 0.7931, 0.1252, 0.3435], ["O", 0.0632, 0.5733, 0.9748], ["O", 0.5574, 0.3622, 0.742], ["O", 0.4951, 0.5533, 0.5774], ["Ti", 0.1436, 0.942, 0.0548], ["Ti", 0.7094, 0.5516, 0.0712], ["Ti", 0.5755, 0.5221, 0.7514], ["Ti", 0.6581, 0.5775, 0.505], ["N", 0.1119, 0.7795, 0.0893], ["O", 0.1802, 0.0532, 0.7321], ["Al", 0.1902, 0.0479, 0.3388], ["Ti", 0.5007, 0.2114, 0.6831], ["O", 0.1311, 0.3859, 0.8194], ["Al", 0.9918, 0.1693, 0.0081], ["O", 0.5938, 0.0358, 0.4841], ["Al", 0.1716, 0.6032, 0.0944], ["O", 0.8735, 0.2378, 0.5446], ["O", 0.0147, 0.651, 0.3412], ["O", 0.1392, 0.3731, 0.3751], ["Al", 0.2121, 0.3285, 0.6933], ["Ti", 0.7664, 0.7679, 0.2522], ["O", 0.6636, 0.1906, 0.1335], ["Ti", 0.4719, 0.8879, 0.2367], ["O", 0.8213, 0.5005, 0.4961], ["N", 0.8075, 0.9273, 0.5082], ["O", 0.6857, 0.1657, 0.6714], ["O", 0.7452, 0.9227, 0.8815], ["O", 0.205, 0.4329, 0.1301], ["O", 0.8773, 0.3811, 0.7433], ["O", 0.0488, 0.0903, 0.421], ["Ti", 0.3025, 0.6274, 0.6726], ["O", 0.7218, 0.7383, 0.0736], ["O", 0.6425, 0.8822, 0.2864], ["O", 0.4187, 0.5917, 0.7958], ["Ti", 0.4853, 0.8798, 0.7277], ["Ti", 0.7966, 0.4788, 0.3306], ["Al", 0.4541, 0.1086, 0.4319], ["N", 0.1067, 0.8997, 0.5789], ["O", 0.0321, 0.4759, 0.5633], ["O", 0.6061, 0.5541, 0.9164], ["Ti", 0.9474, 0.8577, 0.6164], ["O", 0.5313, 0.5274, 0.1256], ["N", 0.3357, 0.8189, 0.6621], ["O", 0.9954, 0.0018, 0.9877], ["Ti", 0.651, 0.86, 0.4694]]}, "run_times": ["r²SCAN and HSE06 on the channel's crystal in our DFT code (4 atoms): 11 s on 16 vCPUs (Intel Xeon).", "melt and quench of the insulator on the channel with PET-MAD, 10 runs (294 atoms): 1,050 to 2,943 s each on 16 vCPUs (AMD EPYC).", "r²SCAN relaxation of the stack in our DFT code, 10 runs (384 atoms): 366 to 888 s each on 16 vCPUs (AMD EPYC, Intel Xeon).", "melt, quench and vibrations of the glass with PET-MAD, on its energy's gradient, 6 runs (110 atoms): 2,274 to 2,552 s each on 4 vCPUs (Intel Xeon).", "r²SCAN relaxation of the glass in our DFT code, 6 runs (110 atoms): 135 to 462 s each on 16 vCPUs (AMD EPYC, Intel Xeon).", "levels of the glass in our DFT code, once with HSE06 and twice with dielectric-dependent PBE0, 6 runs (110 atoms): 293 to 779 s each on 16 vCPUs (AMD EPYC, Intel Xeon)."]}